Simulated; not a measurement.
{"formula": "Cd4TeSe3", "space_group": "Pmm2", "property": "surface energy and band edges", "of": {"face": "(1 0 0)", "terminations": ["Cd2Se2, with Cd2TeSe at 2.20 Å beneath it as cut", "Cd2TeSe, with Cd2Se2 at 2.20 Å beneath it as cut"]}, "method": {"name": "r²SCAN+rVV10 on a slab, with HSE06 for the band edges that are marked so", "program": "dft", "known_error": "In our tests on ten faces, ionisation energies were on average 0.4 eV off in HSE06 and 0.8 in r²SCAN, and up to 1.1 and 1.7 too low (MgO), and seven faces' affinities 0.3 and 0.4 eV off on average, and up to 0.9 and 1.2; the surface energy is untested."}, "notes": ["The cut breaks 5.5 Cd–Se (2.65 Å) and 1.8 Cd–Te (2.79 Å) bonds per nm², for the two new faces together.", "The slab's two sides differ, so its energy and stress are their means, and any pair of numbers is in the order of the terminations.", "The slab is bare and stoichiometric. A learned potential (PET-OMat) chose its cut and starting positions, from which r²SCAN+rVV10 relaxed it, with its middle held. A reconstruction may have been missed.", "The remaining notes are on the crystal's structure and ground state.", "Without spin–orbit coupling, a narrow gap in r²SCAN+rVV10 of a compound of Sb, Te, Hg or Tl can be too wide as well as too narrow.", "With spin–orbit coupling a gap in r²SCAN+rVV10 is usually too narrow, so it needn't be nearer the real one than the gap without."], "values": {"mean_surface_energy_J_per_m2": 0.43, "ionisation_energy_eV": [5.67, 5.72], "electron_affinity_eV": [4.84, 4.89], "ionisation_energy_hse06_eV": [5.91, 5.97], "electron_affinity_hse06_eV": [4.63, 4.69], "mean_tensile_surface_stress_averaged_over_directions_N_per_m": 0.3, "outer_atoms_move_out_from_slab_middle_A": [{"Cd": {"least": -0.58, "greatest": -0.41}, "Se": 0.16}, {"Cd": -0.6, "Te": 0.41, "Se": 0.08}]}, "structure": {"cell": {"a": 4.391, "b": 8.786, "c": 6.187}, "sites": [["Cd", "1a", 0, 0, 0], ["Cd", "1b", 0, 0.5, 0.038], ["Cd", "2h", 0.5, 0.2616, 0.5377], ["Te", "1c", 0.5, 0, 0.2792], ["Se", "1d", 0.5, 0.5, 0.278], ["Se", "2g", 0, 0.2585, 0.7789]], "relaxed_in": "r²SCAN+rVV10", "starting_structure": "a calculated one from the Materials Project", "slab": {"atoms": 40, "thickness_A": 22.0, "surface_cell": {"a": 6.19, "b": 8.79, "gamma": 90.0}}}, "ground_state": {"method": "r²SCAN+rVV10", "program": "dft", "energy_above_hull_meV_per_atom": 8, "magnetic_order": "none"}, "notes_on_the_results": {"notes": ["The values leave out spin–orbit coupling, which takes the crystal's gap from 0.83 to 0.71 eV, and can move both band edges."]}, "run_times": {"this_property": ["The learned potential PET-OMat, first guess at the structure, which DFT may not use (8 atoms): 12 s on 4 vCPUs (AMD EPYC).", "The learned potential PET-OMat, screening and relaxations of candidate slabs, 3 runs (at most 128 atoms): from 29 s (1 face) to 3.6 min (13 faces) on 16 vCPUs, summing to 5.3 min.", "r²SCAN+rVV10 single point, 11 runs (cell with vacuum): from 19 s (16 atoms, 35 k-points) to 2.1 min (24 atoms, 35 k-points) on 16 vCPUs, summing to 11 min.", "r²SCAN+rVV10 single point, 8 runs: from 16 s (8 atoms, 140 k-points) to 73 s (24 atoms, 20 k-points, cell with vacuum) on 4 vCPUs, summing to 4.8 min.", "r²SCAN+rVV10 relaxation in a fixed cell, 2 runs (cell with vacuum): 99 s (24 atoms, 12 k-points, 4 steps) and 2.6 min (16 atoms, 24 k-points, 5 steps) on 4 vCPUs (Intel Xeon).", "r²SCAN+rVV10 relaxation in a fixed cell, 6 runs (cell with vacuum): from 29 s (16 atoms, 24 k-points, 4 steps) to 84 s (64 atoms, 9 k-points, 5 steps) on 16 vCPUs (AMD EPYC), summing to 5.6 min.", "r²SCAN+rVV10 single point with band energies, 4 runs (cell with vacuum): from 54 s (24 atoms, 35 k-points, bands at 26 k-points) to 3.1 min (64 atoms, 16 k-points, bands at 16 k-points) on 16 vCPUs (AMD EPYC), summing to 6.8 min.", "r²SCAN+rVV10 single point with band energies, 2 runs (8 atoms, bands at 1 k-point): 11 s (90 k-points) and 15 s (108 k-points) on 4 vCPUs (AMD EPYC).", "HSE06 single point with band energies (8 atoms, 90 k-points, bands at 1 k-point): 48 s on 16 vCPUs (Intel Xeon).", "HSE06 single point, 3 runs (cell with vacuum): from 3.1 min (16 atoms, 12 k-points) to 7.6 min (24 atoms, 6 k-points) on 16 vCPUs (AMD EPYC), summing to 15 min.", "HSE06 single point (48 atoms, 4 k-points, cell with vacuum): 29 min on 32 vCPUs (AMD EPYC).", "Together these used 28 vCPU-hours.", "These runs were for 4 cuts of its faces together."]}}